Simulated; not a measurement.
{"formula": "NaCa2IO6", "space_group": "P2_1/c", "property": "point defect", "of": {"defect": "Dy on Ca's site"}, "method": {"name": "HSE06 supercell at one k-point, with the atoms held where r²SCAN left them after a search in PBEsol, and corrected for its size, with the 4f electrons of Dy held in the core, as many as Dy³⁺ has", "program": "VASP 6.6.1, with our DFT code for the band gap and the permittivities, and pydefect 0.10.1 for the correction", "known_error": "This sort of defect wasn't checked systematically, but donors' levels deeper than 0.1 eV were 0.3 eV from measured ones on average, and anion vacancies' 0.5 eV; any level at which the 4f shell of Dy gains or loses an electron is missing, and so is any charge that needs one."}, "notes": ["Charges from +1 to −1 were calculated, in a supercell of 80 atoms whose images lie 11.0 Å apart. There, at one mean-value k-point, away from Γ, VASP relaxed eleven defect structures with PBEsol, and then, with r²SCAN, the best at each charge that the defect held. A relaxation stops, often at its first step in the second functional, once it is predicted to gain under 4 meV more in the first or 8 meV in the second, and that gain is counted. One that runs out of steps may have up to 50 meV left. The size correction (after Kumagai and Oba) uses a static permittivity of 8.8 to 12.4 by axis.", "The 4f electrons of Dy are held in the core, so any band edge, level or trapping that they would bring is left out.", "This Dy has its usual valence at a charge of +1, so at −1 the last electrons may be trapped on the host's atoms beside it. Only the nearest neighbours are listed, so longer bonds may be left out.", "The remaining notes are on the crystal's structure and ground state.", "The gap in r²SCAN is typically 20 to 30% too narrow, by our tests."], "caution": "Some of these results are doubtful; see the notes after them.", "values": {"host_band_gap_eV": 4.89, "stable_charges": null, "transition_levels": [{"charges": "+1/-1", "above_valence_band_eV": null, "below_conduction_band_eV": null}]}, "structure": {"cell": {"a": 5.517, "b": 5.797, "c": 9.566, "beta": 124.07}, "sites": [["Na", "2a", 0, 0, 0], ["Ca", "4e", 0.2246, 0.0593, 0.7436], ["I", "2d", 0.5, 0, 0.5], ["O", "4e", 0.1769, 0.1749, 0.4543], ["O", "4e", 0.2636, 0.7333, 0.4276], ["O", "4e", 0.3933, 0.0565, 0.2789]], "relaxed_in": "r²SCAN", "starting_structure": "a calculated one from the Materials Project"}, "ground_state": {"method": "r²SCAN", "program": "our DFT code", "energy_above_hull_meV_per_atom": 0, "magnetic_order": "none"}, "notes_on_the_results": {"notes": ["VASP then ran HSE06 on two of the defect's structures and on the perfect cell, with the atoms held. Those are the states that were stable in r²SCAN or might become so, and the hybrid hasn't tested any other charge. The valence-band top is the perfect cell's highest level, moved by r²SCAN's step from its k-point to the true top, and the gap of 4.9 eV is HSE06's by our DFT code. These values leave out spin–orbit coupling, which hardly changes the ground state's gap.", "The study in r²SCAN has these doubts. At a charge of −1, but for the move of the conduction-band bottom to HSE06's, electrons are bound hardly more deeply than in the perfect crystal, if at all, and may lie on the host. So that charge isn't counted. Whether a charge more negative than 0 is stable isn't known, since that turns on an energy that this method can't give. The hybrid ran only on its structures, so a level beside a charge of −1 isn't settled here either.", "As the Fermi level rises through the gap, the defect's charge seems to go from +1 to −1. (+1/−1) isn't settled: at a charge of 0, the search for a trapped electron found only one that has at most a quarter of its orbital on any one atom, and whose depth this method can't give. Such a carrier can still be a small polaron that one atom shares with its neighbours. By r²SCAN or r²SCAN+rVV10, with the self-interaction taken out, most that we examined had over two thirds of their orbital on seven atoms. Whatever that state's energy, the charges +1 and −1 cross 4.17 eV above the valence-band top and 0.72 eV below the conduction-band bottom, so the donor level is at least that deep. The charge of −1 may not be stable at all, since the state at a charge of 0 may lie lower.", "Counting from the valence-band top, the study from r²SCAN's energies, in the same gap, has (+1/−1) unsettled at 4.06 eV. Not all of that study's levels are settled.", "At a charge of +1, it has 7 O at 2.29 to 2.57 Å, where Ca had 7 O at 2.33 to 2.71 Å. At a charge of −1, it has 7 O at 2.17 to 2.60 Å, where Ca had 7 O at 2.33 to 2.71 Å.", "HSE06 often makes so wide a gap too narrow, by a few tenths of an eV or, in the widest, by over 2 eV, so levels may lie further from one edge or both than is given, and one just inside the true gap may be missed."]}, "run_times": {"this_property": ["Our DFT code, r²SCAN single point (20 atoms, 36 k-points): 14 s on 4 vCPUs (Intel Xeon).", "Our DFT code, HSE06 single point with band energies (20 atoms, 24 k-points, bands at 3 k-points): 67 s on 16 vCPUs (Intel Xeon).", "Our DFT code, r²SCAN single point with band energies (20 atoms, 72 k-points, bands at 4 k-points): 19 s on 4 vCPUs (Intel Xeon).", "Our DFT code, r²SCAN DFPT Γ-point phonons, permittivity and Born charges with their ground state (20 atoms, 36 k-points, further k-points of its own for the field's response): 41 s on 16 vCPUs (AMD EPYC).", "pydefect, finite-size charge corrections, 18 runs: 2 to 3 s each on 4 vCPUs (AMD EPYC), summing to 45 s.", "Its runs, timed or not, include those on the perfect crystal, and the semilocal search for the defect's structures."]}}